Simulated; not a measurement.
{"step": "H2O* → OH* + H*", "face": "NiSi(010)", "about": "Part of a network of reactions for the thermal atomic layer deposition of NiSi on itself. The slab was cut from the crystal at rev-vdW-DF2's lattice (a = 5.156, b = 3.364, c = 5.600 Å), and is 6.7 Å thick, with its lowest 40% of atoms held and Ni and Si outermost. In rev-vdW-DF2 its surface energy is 16% above that of the lowest face that was tried, (111), at chemical potentials midway between those of the film's equilibria with its two neighbouring solids. In rev-vdW-DF2's tests of this slab with Cl, CO and an adatom, a finer k-mesh than the energies' moved an energy of adsorption by up to 0.01 eV (0.9%), a wider cell (where the site was the same) by 0.05 eV (3.9%), and more held layers by 0.03 eV (2.3%), where the percentages are of those energies' mean size. Large adsorbates in the wide cell also shift the top atoms sideways, by up to 0.5 Å, which those tests don't cover. ", "method": "Plane-wave PAW DFT in our DFT code. rev-vdW-DF2 made the structures and vibrations, from starts that learned potentials proposed, and r²SCAN+rVV10, optB88-vdW and RPBE are single points on those structures. optB88-vdW is close kin to rev-vdW-DF2, so their agreement shows little, and RPBE has no dispersion, so it binds large fragments too weakly. A star marks what is adsorbed. Each fragment is alone in its cell on a clean face, where a film that grows is crowded and rough. Energies are electronic, with no zero-point energy unless they say so. The slab is Ni40Si40, with its lowest 32 atoms held, in a cell of 1.16 nm² by 22.5 Å, with a dipole correction. Its k-mesh is 2×2 shifted for structures and 3×3 shifted for energies, which are extrapolated from a Gaussian smearing of 0.2 eV. Each energy had a search for lower electronic states. rev-vdW-DF2's also tested for a magnet, and the other methods have spin only where it found one. Wavenumbers are with the slab held still, so by the reduced mass the stretch of a bond to one of its atoms is too low, by up to about half where that atom is much the lighter. Reactants and products are each at their lowest found, and apart, from runs that aren't among those timed here. Free molecules and solids were relaxed in rev-vdW-DF2 too, in cells and meshes of their own, and each method has one cutoff for them and the slab. Atoms count as bonded within 1.22 times the sum of their covalent radii plus 0.1 Å, and hollows of different stacking aren't told apart.", "search": "The learned potential PET-MAD began 18 scans and 40 guesses with the bonds half made, and refined the lowest, which it also tried at 24 other places. Another learned potential climbed from 32 copies of the lowest tops. DFT tried 3 of the lowest paths, and a lower one may exist. Moves between sites and conformers are taken to be faster than the step. One calculator jumped between all these structures, which is the likely cause of any warning on its trajectory's energy.", "known_errors": ["Against 15 barriers of small molecules on Ru, Rh, Ir and NiAl, derived from measurements (three are those of functionals that match molecular beams, one of them RPBE), the mean absolute error was 0.41 eV (46% of the mean size) in rev-vdW-DF2, 0.50 (55%) in r²SCAN+rVV10, 0.35 (39%) in optB88-vdW and 0.16 (18%) in RPBE. On average rev-vdW-DF2 put the 7 from the gas 0.56 eV (77%) too low, the 5 splittings on the surface 0.29 eV (31%) too low and the 3 recombinations 0.28 eV (22%) too high. In rev-vdW-DF2, 29 differences between them of over 0.2 eV (0.87 on average) were 58% off, and 86% had the right sign. So rev-vdW-DF2 missed our pass mark (0.2 eV and 25%, with differences under 50% off and 85% right in sign). RPBE met it. Trends between faces are barely tested. No measured case had a halogen, a precursor or a large ligand, or was on Mo or a silicide.", "A random 162 steps were searched again on PET-MAD alone, about three times as hard and from another seed. In rev-vdW-DF2 its top was over 0.1 eV lower (about 14% of a typical barrier) in 24, and that much higher in 11. Only 10 of the lower ones were converged saddles that lead to the products, and those were at most 0.5 eV lower.", "As a test of the program alone, VASP made r²SCAN+rVV10 single points on the same structures for 1099 steps of smaller fragments without spin. Its barriers differed from our DFT code's by a mean 0.004 eV (0.6% of their mean size), and by at most 0.03."], "outcome": "The top is a saddle that was converged on DFT's forces, with a negative curvature along its mode. DFT relaxations from its two sides gave the structures before and after it. Those could stop at 0.05 eV/Å, so either may be a shelf and no true minimum.", "top_above_the_reactants_eV": {"rev-vdW-DF2": 0.15, "r²SCAN+rVV10": 0.11, "optB88-vdW": 0.15, "RPBE": 0.19, "range": "0.08 eV, 53% of their mean size (0.04 eV without RPBE)"}, "top_above_the_free_molecule_eV": {"rev-vdW-DF2": -0.45, "r²SCAN+rVV10": -0.66, "optB88-vdW": -0.41, "RPBE": 0.05, "range": "0.71 eV, 181% of their mean size (0.25 eV without RPBE)", "signs": "differ, but only by RPBE's"}, "reaction_energy_eV": {"rev-vdW-DF2": -1.04, "r²SCAN+rVV10": -1.22, "optB88-vdW": -1.13, "RPBE": -1.02, "range": "0.20 eV, 18% of their mean size (0.18 eV without RPBE)", "signs": "agree"}, "rates": {"about": "By transition-state theory, at kT/h over the highest in free energy of the top and the two sides, with no tunnelling, diffusion or count of equivalent paths. Where two fragments meet, a constant is per site, and is to be multiplied by both coverages. The adsorbate's atoms vibrate harmonically on a rigid slab, with imaginary modes and those under 50 cm⁻¹ raised to that, which understates the entropy of what is loosely bound.", "°C": [200, 300, 400], "forward": {"rev-vdW-DF2_zero_point_change_to_the_top_eV": -0.14, "rev-vdW-DF2_prefactor_over_the_top_at_300_°C_per_s": "3.9e+12", "log10_rate_constant_per_s": {"rev-vdW-DF2": [12.4, 12.5, 12.5], "r²SCAN+rVV10": [12.9, 12.8, 12.8], "optB88-vdW": [12.5, 12.5, 12.6], "RPBE": [12.0, 12.1, 12.3], "range": [0.9, 0.7, 0.5], "range_without_RPBE": [0.5, 0.3, 0.3]}}, "backward": {"rev-vdW-DF2_zero_point_change_to_the_top_eV": -0.06, "rev-vdW-DF2_prefactor_over_the_top_at_300_°C_per_s": "3.8e+12", "log10_rate_constant_per_s": {"rev-vdW-DF2": [0.4, 2.6, 4.1], "r²SCAN+rVV10": [-1.1, 1.3, 3.0], "optB88-vdW": [-0.4, 1.9, 3.5], "RPBE": [0.3, 2.4, 4.0], "range": [1.5, 1.3, 1.1], "range_without_RPBE": [1.5, 1.3, 1.1]}}, "from_the_gas": {"about": "Of an ideal gas that is trapped at every collision, and then either leaves or takes this step, on 15 sites a nm².", "collisions_per_site_and_s_at_10_Pa": [19000.0, 17000.0, 16000.0], "log10_chance_per_collision": {"rev-vdW-DF2": [0.0, 0.0, 0.0], "r²SCAN+rVV10": [0.0, 0.0, 0.0], "optB88-vdW": [0.0, 0.0, -0.1], "RPBE": [-2.7, -2.7, -2.7], "range": [2.7, 2.7, 2.7], "range_without_RPBE": [0.0, 0.0, 0.1]}}}, "in_rev-vdW-DF2": {"apart": {"H2O*": "O to 1 Si", "H*": "H to 1 Si", "OH*": "O to 1 Si"}, "along_the_path": {"before": {"eV_against_the_top_on_the_structures_mesh": -0.13, "parting_O1–H2_Å": 1.02, "bonded": "O to 1 Si"}, "top": {"eV_against_the_top_on_the_structures_mesh": 0.0, "parting_O1–H2_Å": 1.23, "bonded": "O to 1 Si; H to 1 Si"}, "after": {"eV_against_the_top_on_the_structures_mesh": -1.16, "parting_O1–H2_Å": 2.85, "bonded": "O to 1 Si; H to 1 Si"}}, "at_the_top": {"bonds_to_the_slab_Å": {"O1–Si(s)": [1.81], "H2–Si(s)": [1.84]}, "own_bonds_Å": {"O1–H2": 1.23, "O1–H3": 0.98}, "bader_charge_e": -0.43, "bader_charges_e": {"O1": -1.27, "H2": 0.25, "H3": 0.58}, "work_function_eV": {"clean": 5.01, "with_it": 4.62}, "largest_move_of_a_slab_atom_Å": 0.14, "wavenumbers_cm-1": "1136i 126 299 399 481 703 918 1187 3573", "structure_Å": "O1 0.00 0.00 1.55; H2 0.69 -0.99 1.30; H3 -0.68 -0.21 2.22; Si(s) -0.74 0.49 -0.02; Si(s) 1.44 -2.13 0.06"}}, "notes": ["No barrier was sought between the gas and its adsorbed state."], "run_times": ["a search for a fragment's poses with the learned potential PET-MAD (83 atoms): 183 s on 16 vCPUs (AMD EPYC).", "a search for a step's saddles with the learned potential PET-MAD (83 atoms): 705 s on 16 vCPUs (AMD EPYC).", "rev-vdW-DF2 search for a saddle and its ends in our DFT code, with the learned potential PET-MAD choosing the steps, 2 runs (83 atoms): 291 to 803 s each on 16 vCPUs (AMD EPYC, Intel Xeon).", "rev-vdW-DF2 relaxation of a slab in our DFT code (80 atoms): 40 s on 16 vCPUs (Intel Xeon).", "rev-vdW-DF2 single point on a slab in our DFT code, with a search for lower electronic states, 3 runs (80 to 83 atoms): 25 to 485 s each on 16 vCPUs (AMD EPYC, Intel Xeon).", "r²SCAN+rVV10 single point on a slab in our DFT code, with a search for lower electronic states, 2 runs (80 to 83 atoms): 170 to 243 s each on 16 vCPUs (Intel Xeon).", "optB88-vdW single point on a slab in our DFT code, with a search for lower electronic states, 2 runs (80 to 83 atoms): 36 to 48 s each on 16 vCPUs (AMD EPYC, Intel Xeon).", "RPBE single point on a slab in our DFT code, with a search for lower electronic states, 2 runs (80 to 83 atoms): 28 to 125 s each on 16 vCPUs (AMD EPYC, Intel Xeon).", "searches for saddles and their ends with a learned potential, and not DFT (83 atoms): 21 s on one shared H100.", "rev-vdW-DF2 force constants of an adsorbate by finite differences in our DFT code (83 atoms): 259 s on 16 vCPUs (AMD EPYC)."]}